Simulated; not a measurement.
{"formula": "CaPt2GaGe", "space_group": "P4/nmm", "property": "electric field gradients and quadrupole couplings", "method": {"name": "r²SCAN", "program": "dft", "known_error": "These runs use's own PAW data, which differ from the ground state's."}, "notes": ["The gradients are for atoms at rest. Vzz is the tensor's principal value of largest size. A coupling is the size of eQVzz/h, for the isotope's tabulated quadrupole moment Q (Stone, IAEA, INDC(NDS)-0833, 2021). A site's number counts its element's sites in the structure's order.", "Spin–orbit coupling is left out, which can move the gradients at and beside Pt. In our tests it moved some heavy elements' by next to nothing, and Bi's in Bi₂Se₃ by over half."], "caution": "Some of these results are doubtful; see the notes after them.", "values": {"sites": {"Ca": {"Vzz_1e21_V_per_m2": 1.23, "asymmetry": 0.0, "isotope": "43Ca", "quadrupole_coupling_size_MHz": 1.21, "highest_NQR_line_MHz": 0.259}, "Pt1": {"Vzz_1e21_V_per_m2": 8.33, "asymmetry": 0.0, "Vzz_axis": "along c"}, "Pt2": {"Vzz_1e21_V_per_m2": -9.32, "asymmetry": 0.0, "Vzz_axis": "along c (towards a neighbouring Ga)"}, "Ga": {"Vzz_1e21_V_per_m2": -5.92, "asymmetry": 0.0, "isotope": "69Ga", "quadrupole_coupling_size_MHz": 24.5, "highest_NQR_line_MHz": 12.2}, "Ge": {"Vzz_1e21_V_per_m2": -7.87, "asymmetry": 0.0, "isotope": "73Ge", "quadrupole_coupling_size_MHz": 37.3, "highest_NQR_line_MHz": 6.22}}}, "structure": {"origin_choice": 2, "cell": {"a": 4.22, "c": 10.488}, "sites": [["Ca", "2c", 0.25, 0.25, 0.254], ["Pt", "2a", 0.75, 0.25, 0], ["Pt", "2c", 0.25, 0.25, 0.6289], ["Ga", "2c", 0.25, 0.25, 0.8658], ["Ge", "2b", 0.75, 0.25, 0.5]], "relaxed_in": "r²SCAN", "starting_structure": "a calculated one from the Open Quantum Materials Database"}, "ground_state": {"method": "r²SCAN", "program": "dft", "energy_above_hull_meV_per_atom": 32, "magnetic_order": "none"}, "notes_on_the_results": {"notes": ["By Löwdin's projections in the DFT code, Pt1's d orbitals hold 9.02 electrons, and dxy + dx²−y² − (dxz + dyz)/2 − dz² is −0.11, with z along the axis of Vzz; Pt2's d orbitals hold 8.99 electrons, and dxy + dx²−y² − (dxz + dyz)/2 − dz² is −0.07, with z along the axis of Vzz. These counts move charge from anions to cations, so they compare only between sites with like neighbours, and to about 0.03 electron. A positive imbalance makes Vzz more positive, but uneven p orbitals, which aren't counted, often outweigh it.", "The gradient at Pt1 and Pt2 is what is left of large parts that cancel.", "At Ca, Ga and Ge, a coarser mesh of k-points may change the gradient by up to a quarter, or by 0.04 × 10²¹ V/m² where it is small.", "We haven't compared a gradient at Pt1 and Pt2 with measurement, so the known error doesn't cover it.", "The remaining notes are on the crystal's structure and ground state.", "The crystal lies 32 meV per atom above another structure of this formula, one from OQMD in space group P4/nmm too but with its atoms arranged differently."]}, "run_times": {"this_property": ["r²SCAN single point with electric field gradients (10 atoms, 2,250 k-points): 54 s on 4 vCPUs (Intel Xeon).", "r²SCAN single point with electric field gradients on a coarser k-mesh as a check (10 atoms, 968 k-points): 63 s on 4 vCPUs (Intel Xeon).", "r²SCAN single point (10 atoms, 486 k-points): 39 s on 4 vCPUs (Intel Xeon).", "Together these used 10 vCPU-minutes."]}}